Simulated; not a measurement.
{"formula": "La5Rh3In2", "space_group": "I2_13", "property": "optical response and colour of a metal", "method": {"name": "r²SCAN", "program": "dft", "known_error": "In our tests on 21 metals, its reflectance near 633 nm missed the measured one by 4 percentage points in the median, but by 19 to 28 in copper, TiN and AuAl₂, and in an earlier test by 38 in VN."}, "notes": ["The spectrum is that of independent particles, without local fields or spin–orbit coupling. The free electrons' damping isn't calculated, but taken as 0.1 eV. The transitions between bands are smeared by 0.1 eV, and their lifetimes, which would smooth peaks and dips, are left out.", "A reflectance is a flat surface's at normal incidence, and the colour is that of its mirror reflection in daylight. They and ε are means over polarisations. The film is free-standing and has that mean ε, and the sunlight is AM1.5G. The sphere is far smaller than the wavelength, and a value for a range is a mean over photon energy. The dip is the lowest clear local minimum from 390 to 750 nm, and its place is only rough.", "r²SCAN misplaces the f levels of La, so the transitions from or to them are unreliable.", "The lowest plasmon is taken as the first energy at which ε₁ rises through zero with an ε₂ under 2, or under 5 if that zero is sharp. The strongest peak of energy loss can lie far higher. Over 8 eV ε₁ often grazes zero, so the plasmon can be many eV wide, and another zero could have counted. Its energy hasn't been tested against measurement."], "structure": {"cell": {"a": 10.21}, "sites": [["La", "8a", 0.1023, 0.1023, 0.1023], ["La", "12b", 0.4409, 0, 0.25], ["Rh", "12b", 0.8879, 0, 0.25], ["In", "8a", 0.2957, 0.2957, 0.2957]], "relaxed_in": "r²SCAN", "starting_structure": "a guess, made by putting other elements into another crystal's structure, and relaxing or resizing it with learned potentials"}, "values": {"unscreened_plasma_energy_of_free_electrons_eV": 1.73, "lowest_plasmon_eV": 11.07, "interband_onset_eV": null, "reflectance_percent": {"450 nm": 52, "550 nm": 49, "633 nm": 45, "650 nm": 45}, "permittivity_at_633_nm": {"ε1": 6.0, "ε2": 16}, "dip_in_reflectance": {"wavelength_nm": 650, "reflectance_percent": 45}, "interband_ε2": {"0.5 eV": 85, "0.75 eV": 42, "1 eV": 26, "1.25 eV": 22, "1.5 eV": 18, "2 eV": 16, "3 eV": 15, "5 eV": 8.7}, "colour_CIELAB": {"L*": 75, "a*": -2, "b*": -3, "C*": 3}, "sunlight_absorbed_by_an_opaque_piece_percent": 47, "daylight_through_a_10_nm_film_percent": 24, "absorption_of_a_small_sphere_in_water_um2_per_um3": {"400 to 700 nm": 13, "700 to 1350 nm": 6.9}, "mean_interband_ε2_from_800_to_2500_nm": 34}, "ground_state": {"method": "r²SCAN", "program": "dft", "energy_above_hull_meV_per_atom": 14, "magnetic_order": "none"}, "notes_on_the_results": {"notes": ["The mean ε₁ first rises through zero at 1.22 eV, but with an ε₂ of 22 that is too damped to count as a plasmon. The lowest zero that is sharp, or has little loss, is the plasmon at 11.07 eV.", "The mean ε₂ of the transitions between bands is already over 1 at 0.3 eV, the lowest energy that is looked at, so no onset is given. A clear window, in which it stays under 1 just above the plasmon, is looked for only where the plasmon lies under 5 eV.", "The absorption of a small sphere of it in water has no strong, clear peak between 0.5 and 5 eV, but rises to 62 μm² per μm³ by 5 eV. The sphere's plasmon needs ε₁ near −3.5 and a small ε₂."]}, "run_times": {"this_property": ["r²SCAN single point with independent-particle optics (20 atoms, 5×5×5 k-mesh, 431 bands, k·p interpolation between the k-points): 5.0 min on 4 vCPUs (AMD EPYC)."]}}